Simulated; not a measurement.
{"formula": "YVO4", "space_group": "I4_1/amd", "property": "relaxed structure and ground state", "method": {"name": "r²SCAN", "program": "dft", "in_general": "The crystal is relaxed with density functional theory in a plane-wave PAW code, using r²SCAN, a meta-GGA functional, with spin. DFT starts from a learned potential's guess (PET-MAD or PET-OMat) where that lies near the starting structure, and from the starting structure too where the guess goes far. A few collinear magnetic orders are tried wherever a moment survives, and the relaxation keeps the starting symmetry unless such an order lowers it. All this is at 0 K, for perfectly ordered crystals, without zero-point energy, spin–orbit coupling, a Hubbard U or long-range dispersion forces."}, "structure": {"origin_choice": 2, "cell": {"a": 7.129, "c": 6.284}, "sites": [["Y", "4a", 0, 0.75, 0.125], ["V", "4b", 0, 0.25, 0.375], ["O", "16h", 0, 0.066, 0.2014]], "relaxed_in": "r²SCAN", "starting_structure": "a measured one from the Crystallography Open Database", "before_relaxation": {"space_group": "I4_1/amd", "origin_choice": 2, "cell": {"a": 7.118, "c": 6.289}, "sites": [["Y", "4a", 0, 0.75, 0.125], ["V", "4b", 0, 0.25, 0.375], ["O", "16h", 0, 0.0658, 0.2008]]}}, "values": {"volume_Å3_per_atom": 13.31, "density_g_per_cm3": 4.24, "formation_energy_eV_per_atom": -3.294, "cohesive_energy_eV_per_atom": 6.65, "band_gap_eV": 3.34, "least_direct_gap_eV": 3.34, "magnetic_order": "none"}, "measured": ["Measured at an unlisted temperature: a = 7.118 Å and c = 6.289 Å (Chakoumakos et al., Journal of Solid State Chemistry, 1994; COD 9009764). The relaxed volume is 0.2% larger. In the measured cell, the relaxed fractional coordinates put every atom within 0.01 Å of its measured place."], "notes_on_the_results": {"notes": ["Relaxed YVO₄: space group I4_1/amd, 12 atoms in the primitive cell, 13.31 Å³ per atom, 4.24 g/cm³", "Neighbours: Y has 8 O (4 at 2.30 and 4 at 2.43 Å) [distorted YO₈ triangular dodecahedron]. V has 4 O at 1.71 Å [VO₄ tetrahedron, angles 100 to 114°]. O has 1 V at 1.71 Å and 2 Y at 2.30 and 2.43 Å. The shortest Y–V distance is 3.14 Å, Y–Y 3.90 Å and V–V 3.90 Å.", "Formation energy: −3.294 eV per atom, from hcp Y (space group P6_3/mmc, ferromagnetic in r²SCAN, unlike the real metal; the moments lower it by about 40 meV per atom), bcc V (space group Im-3m) and O₂ molecules.", "Magnetism: no moments survive from a start with parallel spins.", "Band gap (r²SCAN): 3.34 eV, direct, at Γ."]}, "run_times": {"this_calculation": ["r²SCAN single point, 2 runs (12 atoms): 7 s (256 k-points) and 13 s (4×4×4 k-mesh, spin-polarised) on 4 vCPUs (AMD EPYC).", "r²SCAN relaxation (12 atoms, 4×4×4 k-mesh, 5 steps): 21 s on 4 vCPUs (AMD EPYC).", "r²SCAN single point with band energies, 3 runs (12 atoms, 4×4×4 k-mesh): from 3 s (bands at 10 k-points) to 8 s (bands at 60 k-points) on 4 vCPUs (AMD EPYC), summing to 16 s.", "Together these used 3.8 vCPU-minutes."]}}